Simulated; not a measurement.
{"material": "amorphous Ge₂₈Sb₇Si₆Te₅₉", "nominal_atomic_percent": {"Ge": 28.0, "Sb": 7.0, "Si": 6.0, "Te": 59.0}, "how_its_cells_were_made": "A learned potential (a NEP) cooled 6 melts of about 100 atoms (starting temperature 1200 K) at 0.7 K/ps, under 0.3 GPa, and another, PET-MAD, annealed them. VASP, in r²SCAN+rVV10 without spin, then relaxed each glass's atoms and volume at 0 K. The melts were cooled under a load, which was chosen to bring six trial glasses near their measured densities. So fast a quench leaves more disorder than a real glass has, and the composition may really crystallise or unmix.", "cell": "Number 2 of 6. One cell's values scatter about the glass's.", "atoms_in_the_cell": {"Ge": 28, "Sb": 8, "Si": 6, "Te": 59}, "structure": {"method": "A learned potential's quench, last relaxed in r²SCAN+rVV10 by our DFT code.", "cubic_cell_side_angstrom": 14.922, "positions_angstrom": {"Ge": [[5.05, 5.15, 3.93], [8.92, 4.42, 13.35], [7.21, 3.39, 6.61], [9.54, 14.25, 12.47], [14.06, 5.73, 7.28], [0.01, 8.6, 0.11], [4.62, 4.21, 0.42], [2.54, 11.82, 11.74], [7.94, 8.31, 13.51], [4.73, 9.89, 3.6], [2.9, 7.37, 6.04], [6.43, 7.83, 11.17], [8.32, 13.6, 8.1], [4.03, 10.17, 9.07], [11.97, 1.45, 10.63], [3.69, 8.03, 2.1], [12.21, 13.65, 8.15], [11.47, 3.99, 9.93], [4.31, 3.38, 11.6], [14.54, 11.51, 10.17], [11.24, 8.27, 14.78], [7.36, 5.62, 10.19], [0.61, 12.55, 0.49], [10.6, 9.2, 4.7], [12.87, 2.54, 6.75], [3.42, 1.54, 6.41], [14.38, 14.74, 0.75], [5.53, 7.31, 7.01]], "Sb": [[10.53, 1.68, 1.28], [5.47, 12.44, 4.35], [2.03, 5.96, 12.74], [13.75, 5.21, 0.41], [10.83, 12.89, 4.52], [5.81, 13.23, 11.31], [6.49, 1.65, 3.26], [8.27, 9.1, 9.42]], "Si": [[6.77, 1.24, 13.63], [11.87, 6.39, 6.58], [12.08, 1.31, 4.83], [2.23, 14.01, 3.41], [7.94, 10.09, 2.3], [13.64, 9.51, 6.83]], "Te": [[3.09, 9.99, 5.64], [4.52, 14.09, 2.29], [13.92, 7.03, 13.11], [4.27, 7.42, 9.39], [2.91, 12.58, 14.24], [0.76, 1.0, 2.69], [12.46, 2.96, 2.93], [12.02, 11.87, 10.51], [3.95, 2.88, 3.04], [11.25, 3.08, 13.83], [13.37, 14.12, 5.13], [6.52, 9.97, 0.24], [4.26, 1.31, 13.25], [6.44, 10.46, 7.78], [4.99, 10.48, 11.68], [13.98, 1.32, 8.78], [10.02, 9.82, 12.96], [5.01, 5.57, 12.9], [5.95, 3.33, 9.54], [7.93, 12.55, 3.02], [13.94, 7.42, 2.19], [10.24, 11.88, 7.12], [8.18, 1.51, 11.56], [11.58, 8.54, 7.97], [7.21, 3.03, 0.49], [0.61, 7.87, 7.51], [5.73, 6.47, 1.52], [14.78, 11.62, 7.57], [3.41, 0.84, 9.06], [14.71, 1.36, 13.64], [4.86, 13.38, 8.66], [7.79, 4.11, 4.03], [13.17, 10.12, 4.47], [0.04, 3.85, 5.78], [0.71, 13.82, 10.95], [10.76, 4.18, 7.28], [13.75, 10.88, 14.52], [13.78, 5.35, 9.83], [1.04, 9.62, 11.28], [1.87, 3.74, 10.81], [2.31, 6.36, 3.61], [6.08, 0.9, 6.1], [1.61, 4.41, 0.14], [10.44, 9.92, 1.99], [8.42, 12.41, 10.61], [9.68, 0.58, 4.76], [7.6, 13.91, 14.38], [2.5, 13.95, 5.89], [9.94, 5.87, 11.1], [8.06, 6.62, 7.83], [9.16, 6.51, 0.26], [2.63, 8.64, 14.69], [1.22, 11.77, 2.89], [11.03, 6.57, 4.26], [4.79, 4.67, 6.68], [13.17, 14.23, 12.32], [10.2, 0.66, 8.67], [7.04, 8.71, 4.25], [11.85, 14.08, 1.06]]}}, "density": {"method": "The volume that VASP's r²SCAN+rVV10 gave after the learned potential's quench.", "known_error": "It was about 4% under the measured density in 32 chalcogenide glasses and films.", "g_per_cm3": 5.35}, "thermal_conductivity": {"method": "Calculated by the harmonic theory of Allen and Feldman, in r²SCAN+rVV10 without spin, by our plane-wave PAW DFT code. That relaxed the cell's atoms again at its volume, to 0.003 eV/Å, and found its force constants by perturbation theory, at 300 eV and Γ. They were interpolated to 4×4×4 wavevectors. The long-ranged forces of the Born charges are left out in this cell, where the filled and empty levels at that k-point, which may be a defect's, lie within 0.5 eV, and the levels there are smeared by 0.05 eV. A mode's diffusivity sums its couplings to the others by the heat flux, and we gave that sum's delta function a Gaussian's standard deviation of 0.31 meV, which is four spacings of the lower half of the modes. The modes have Bose–Einstein statistics, and the structure is frozen at every temperature. Anharmonicity, the long free paths of sound waves, any electrons' heat and a film's interfaces are left out.", "known_error": "It usually reads low, and it failed its check on changes. For about 35 chalcogenide glasses and films at room temperature, it gave a median of about 0.75 of the measured value, and 0.6 to 1.15 for eight in ten. Most bulk selenides read about 0.7, as did Ge₂Sb₂Te₅, the best-measured film, while one laboratory's films and two Te-rich glasses mostly read high. It followed the changes among bulk Ge–Ga–Se glasses, but among like tellurides it did worse than assuming none. Other temperatures are unchecked, and many such glasses soften or crystallise below 600 K.", "at_300_k_w_per_m_k": 0.138, "along_x_y_and_z_at_300_k_w_per_m_k": [0.12, 0.145, 0.15], "by_temperature_w_per_m_k": {"100 K": 0.13, "150 K": 0.135, "200 K": 0.137, "250 K": 0.138, "300 K": 0.138, "400 K": 0.139, "500 K": 0.139, "600 K": 0.139}}, "run_times": ["r²SCAN+rVV10 relaxation, perturbation theory and Allen–Feldman sums in our DFT code (101 atoms): 3,123 s on 16 vCPUs (AMD EPYC)."]}